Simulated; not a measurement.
{"formula": "LaP3O9·3H2O", "space_group": "P-6", "property": "spin–orbit splittings at the band edges", "method": {"name": "r²SCAN with spin–orbit coupling", "program": "dft", "known_error": "In our tests on 11 semiconductors with no atom heavier than tellurium, r²SCAN's split-off energies were typically 5% under the measured ones (in Carrier and Wei, arXiv:cond-mat/0403409), while its gaps are usually too narrow, and its spin splittings have had only one test against measurement (Sakano et al., arXiv:1205.3005)."}, "notes": ["The bands, and so the gap, were made self-consistent with spin–orbit coupling, with no atom moved.", "The remaining notes are on the crystal's structure and ground state.", "The gap in r²SCAN is typically 20 to 30% too narrow, by our tests."], "values": {"r²SCAN_gap_without_the_coupling_eV": 5.84, "r²SCAN_gap_with_the_coupling_eV": 5.76, "valence_top_at": "L", "conduction_bottom_at": "K", "valence_spin_splitting_meV": 0, "valence_spin_splitting_coefficient_α_eV_Å": "under 0.05", "conduction_spin_splitting_meV": 8}, "structure": {"cell": {"a": 6.699, "c": 6.183}, "sites": [["La", "1a", 0, 0, 0], ["H", "6l", 0.0411, 0.497, 0.1233], ["P", "3k", 0.3877, 0.2807, 0.5], ["O", "3j", 0.0335, 0.4043, 0], ["O", "3k", 0.476, 0.0988, 0.5], ["O", "6l", 0.2687, 0.2636, 0.2921]], "relaxed_in": "r²SCAN", "starting_structure": "a measured one from the Crystallography Open Database"}, "ground_state": {"method": "r²SCAN", "program": "dft", "energy_above_hull_meV_per_atom": 32, "magnetic_order": "none"}, "notes_on_the_results": {"notes": ["Without the coupling, neither edge is a threefold level that lies clear of the other bands, so no split-off energy is given.", "Spins at the valence edge: the band's two branches lie within 1 meV of each other. Near L they have no splitting that is linear in k, or one with a coefficient under 0.05 eV Å. The fit gives about 0.007, which is too small to be resolved here.", "Spins at the conduction edge: the band's two branches lie 7.6 meV apart. The edge is a valley away from the k-points at which time reversal makes them meet, so it has no linear coefficient."]}, "run_times": {"this_property": ["r²SCAN+SOC single point with band energies (22 atoms, 4×4×4 k-mesh, with a search for the band edges over many further k-points): 28 s on 16 vCPUs (AMD EPYC)."]}}